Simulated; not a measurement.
{"formula": "Rh3GaB", "space_group": "P6_3/mmc", "property": "optical response and colour of a metal", "method": {"name": "r²SCAN", "program": "dft", "known_error": "In our tests on 21 metals, its reflectance near 633 nm missed the measured one by 4 percentage points in the median, but by 19 to 28 in copper, TiN and AuAl₂, and in an earlier test by 38 in VN."}, "notes": ["The spectrum is that of independent particles, without local fields or spin–orbit coupling. The free electrons' damping isn't calculated, but taken as 0.1 eV. The transitions between bands are smeared by 0.1 eV, and their lifetimes, which would smooth peaks and dips, are left out.", "A reflectance is a flat surface's at normal incidence, and the colour is that of its mirror reflection in daylight. They and ε are means over polarisations. The film is free-standing and has that mean ε, and the sunlight is AM1.5G. The sphere is far smaller than the wavelength, and a value for a range is a mean over photon energy.", "The lowest plasmon is taken as the first energy at which ε₁ rises through zero with an ε₂ under 2, or under 5 if that zero is sharp. The strongest peak of energy loss can lie far higher. Over 8 eV ε₁ often grazes zero, so the plasmon can be many eV wide, and another zero could have counted. Its energy hasn't been tested against measurement."], "values": {"unscreened_plasma_energy_of_free_electrons_eV": 4.22, "least_unscreened_plasma_energy_over_polarisations_eV": 4.01, "polarisation_of_plasmon_and_onset": "along c", "lowest_plasmon_eV": 16.64, "interband_onset_eV": null, "reflectance_percent": {"450 nm": 50, "550 nm": 59, "633 nm": 62, "650 nm": 62}, "permittivity_at_633_nm": {"ε1": -5.0, "ε2": 27}, "interband_ε2": {"0.5 eV": 25, "0.75 eV": 48, "1 eV": 44, "1.25 eV": 24, "1.5 eV": 26, "2 eV": 26, "3 eV": 12, "5 eV": 9.1}, "plasmonic_quality_−ε1/ε2_at_633_nm": 0.18, "colour_CIELAB": {"L*": 81, "a*": -1, "b*": 8, "C*": 8}, "sunlight_absorbed_by_an_opaque_piece_percent": 40, "daylight_through_a_10_nm_film_percent": 21, "width_of_hyperbolic_range_eV": 0.0, "absorption_of_a_small_sphere_in_water_um2_per_um3": {"400 to 700 nm": 17, "700 to 1350 nm": 4.4}, "mean_interband_ε2_from_800_to_2500_nm": 34}, "structure": {"cell": {"a": 5.633, "c": 4.665}, "sites": [["Rh", "6h", 0.8259, 0.6518, 0.25], ["Ga", "2c", "1/3", "2/3", 0.25], ["B", "2a", 0, 0, 0]], "relaxed_in": "r²SCAN", "starting_structure": "a calculated one from the Alexandria database"}, "ground_state": {"method": "r²SCAN", "program": "dft", "energy_above_hull_meV_per_atom": 122, "magnetic_order": "none"}, "notes_on_the_results": {"notes": ["The free electrons' plasma energy is 4.22 eV (4.0 across c and 4.6 along c). The plasmon is given for light polarised along c, where the crystal conducts best. That polarisation's ε₁ first rises through zero at 2.26 eV, but with an ε₂ of 10 that is too damped to count as a plasmon. The lowest zero that is sharp, or has little loss, is the plasmon at 16.64 eV.", "Up to 8 eV, the mean ε₂ of the transitions between bands has local peaks of 54 at 0.8 eV, 34 at 1.7 eV and 11 at 5.4 eV. For light polarised along c, the ε₂ of the transitions between bands is already over 1 at 0.3 eV, the lowest energy that is looked at, so no onset is given. A clear window, in which it stays under 1 just above the plasmon, is looked for only where the plasmon lies under 5 eV.", "At 633 nm, depending on the polarisation, it reflects 64% across c and 56% along c, a contrast of 9 points by the unrounded values.", "Between 0.5 and 5 eV, a small sphere of it in water absorbs with its most prominent peak at 4.36 eV, where its cross-section for each volume is 41 μm² per μm³ and ε is 1.4 + 8.3i for the polarisation that absorbs most. The sphere's plasmon needs ε₁ near −3.5 and a small ε₂.", "From 1.14 eV to 1.79 eV, ε₁ is negative for one polarisation and positive for another, and that is the widest of several such stretches. But to count as hyperbolic it has to be larger in size than ε₂ in both, and no such range is 0.05 eV wide. Within that stretch it comes nearest at 1.47 eV, where ε is 17 + 29i across c and −10 + 17i along c."]}, "run_times": {"this_property": ["r²SCAN single point with independent-particle optics (10 atoms, 640 k-points, 141 bands, k·p interpolation between the k-points): 66 s on 4 vCPUs (AMD EPYC)."]}}